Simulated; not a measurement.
{"formula": "Ni5Si", "space_group": "C2/m", "property": "magnetic moments under pressure", "method": {"name": "r²SCAN, from cells of slightly less and more volume with the shape and atoms relaxed, at 0 K", "program": "dft", "known_error": "In our tests of r²SCAN on three strongly magnetic metals, the net moment's fall with pressure was within 12% of the measured one in two of them, but three times too small in YFe₂, and in 29 crystals whose d ln m/d ln V was 1 or more, another meta-GGA found no magnetic order in half, and typically differed by a factor of two in the rest."}, "caution": "The crystal's structure or ground state is in some doubt; see the notes after the results.", "values": {"log_moment_slope_with_log_volume": 2.29, "hydrostatic_bulk_modulus_GPa": 229}, "structure": {"cell": {"a": 7.7, "b": 3.495, "c": 4.891, "beta": 107.78}, "sites": [["Ni", "2a", 0, 0, 0], ["Ni", "4i", 0.3318, 0, 0.6653], ["Ni", "4i", 0.3378, 0, 0.1698], ["Si", "2c", 0, 0, 0.5]], "relaxed_in": "r²SCAN", "starting_structure": "a calculated one from the Alexandria database"}, "ground_state": {"method": "r²SCAN", "program": "dft", "energy_above_hull_meV_per_atom": 38, "magnetic_order": "ferromagnetic"}, "notes_on_the_results": {"notes": ["With 2% less and more volume (steps of 0.02 in ln V), and the shape and atoms relaxed, in the same magnetic order, the pressure changes by +4.80 and −4.35 GPa, which is a bulk modulus of 229 GPa. Each 1% of volume changes a by 0.34%, b by 0.34% and c by 0.33%, and the angles too.", "The integral of the spin density's size, which is 0.36 μB per atom, changes by −4.46% when squeezed and by +4.68% when stretched, so d ln m/d ln V is 2.29. The net moment changes by −0.069 and +0.073 μB per formula unit.", "The remaining notes are on the crystal's structure and ground state.", "Another structure of this formula, one from Alexandria in space group Cmmm, lies 9 meV per atom below the crystal.", "DFT often gives a metal weak moments that the real one lacks, so this one's may not be real."]}, "run_times": {"this_property": ["r²SCAN relaxation in a fixed cell, 9 runs (6 atoms, 1,600 k-points, spin-polarised): from 22 s (1 step) to 37 s (3 steps) on 16 vCPUs (AMD EPYC), summing to 4.3 min."]}}